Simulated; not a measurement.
{"formula": "Y2Au2GeSi", "space_group": "P-6m2", "property": "Mössbauer parameters", "of": {"nucleus": "197Au"}, "method": {"name": "r²SCAN", "program": "dft", "known_error": "Those of linear gold(I) were 11 to 38% too small, and those of square-planar gold(III) up to 1.9 mm/s off, most of all where the measured one is near zero."}, "notes": ["Spin–orbit coupling is left out, which can move the gradients at and beside Au. In our tests it moved some heavy elements' by next to nothing, and Bi's in Bi₂Se₃ by over half.", "The line was fitted to shifts from −1.47 to +2.45 mm/s, so one outside that range may be further off."], "structure": {"cell": {"a": 4.31, "c": 7.833}, "sites": [["Y", "2g", 0, 0, 0.2484], ["Au", "1c", "1/3", "2/3", 0], ["Au", "1f", "2/3", "1/3", 0.5], ["Ge", "1d", "1/3", "2/3", 0.5], ["Si", "1e", "2/3", "1/3", 0]], "relaxed_in": "r²SCAN", "starting_structure": "a calculated one from the Open Quantum Materials Database"}, "values": {"sites": {"Au1": {"isomer_shift_mm_per_s": null, "quadrupole_splitting_mm_per_s": 3.78, "Vzz_1e21_V_per_m2": 35.7, "asymmetry": 0, "Vzz_axis": "along c"}, "Au2": {"isomer_shift_mm_per_s": null, "quadrupole_splitting_mm_per_s": 3.64, "Vzz_1e21_V_per_m2": 34.4, "asymmetry": 0, "Vzz_axis": "along c"}}}, "ground_state": {"method": "r²SCAN", "program": "dft", "energy_above_hull_meV_per_atom": 18, "magnetic_order": "none"}, "notes_on_the_results": {"notes": ["The parameters are for atoms at rest. Velocities are for the γ ray of 77.3 keV. The splitting has the sign of eQVzz, for the ground level's tabulated quadrupole moment Q of +547 mb (Stone, IAEA, INDC(NDS)-0833, 2021). A site's number counts its element's sites in the structure's order.", "At Au1 the isomer shift comes out as +4.36 mm/s.", "At Au2 the isomer shift comes out as +4.20 mm/s.", "By Löwdin's projections in the DFT code, Au1's d orbitals hold 9.54 electrons, and dxy + dx²−y² − (dxz + dyz)/2 − dz² is −0.09, with z along the axis of Vzz; Au2's d orbitals hold 9.55 electrons, and dxy + dx²−y² − (dxz + dyz)/2 − dz² is −0.08, with z along the axis of Vzz. These counts move charge from anions to cations, so they compare only between sites with like neighbours, and to about 0.03 electron. A positive imbalance makes Vzz more positive, but uneven p orbitals, which aren't counted, often outweigh it.", "The isomer shift is against a source in Pt, from the density at the nucleus by a straight line that is fitted to the measured shifts of 12 sites. It misses those by nearly a fifth of their range, so the shift isn't given as a value."]}, "run_times": {"this_property": ["r²SCAN single point with electric field gradients (6 atoms, 3,971 k-points): 53 s on 4 vCPUs (Intel Xeon).", "r²SCAN single point with electric field gradients on a coarser k-mesh as a check (6 atoms, 1,800 k-points): 56 s on 4 vCPUs (Intel Xeon).", "r²SCAN single point (6 atoms, 1,008 k-points): 21 s on 4 vCPUs (Intel Xeon).", "Together these used 8.7 vCPU-minutes."]}}